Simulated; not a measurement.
{"formula": "AgAlTe2", "space_group": "I-42d", "property": "relaxed structure and ground state", "method": {"name": "r²SCAN", "program": "VASP 6.6.1", "in_general": "The crystal is relaxed with density functional theory in VASP, a plane-wave PAW code, using r²SCAN, a meta-GGA functional, with spin. DFT starts from a learned potential's guess (PET-MAD or PET-OMat) where that lies near the starting structure, and from the starting structure too where the guess goes far. A few collinear magnetic orders are tried wherever a moment survives, and the relaxation keeps the starting symmetry unless such an order lowers it. All this is at 0 K, for perfectly ordered crystals, without zero-point energy, spin–orbit coupling, a Hubbard U or long-range dispersion forces. VASP gives the energies, forces and stresses, and our own optimiser moves the atoms and the cell, with the stress corrected for the finite cutoff.", "caveats": ["Spin–orbit coupling, which is left out, may narrow this gap. In our tests on 257 tellurides, pooled over methods from PBE and r²SCAN to hybrids and G₀W₀, it took 0.2 eV off the gap in the median, and up to 0.6."]}, "structure": {"cell": {"a": 6.377, "c": 12.079}, "sites": [["Ag", "4a", 0, 0, 0], ["Al", "4b", 0, 0, 0.5], ["Te", "8d", 0.2721, 0.25, 0.125]], "relaxed_in": "r²SCAN", "starting_structure": "a measured one from the Crystallography Open Database", "before_relaxation": {"space_group": "I-42d", "cell": {"a": 6.296, "c": 11.83}, "sites": [["Ag", "4a", 0, 0, 0], ["Al", "4b", 0, 0, 0.5], ["Te", "8d", 0.26, 0.25, 0.125]]}}, "values": {"volume_Å3_per_atom": 30.7, "density_g_per_cm3": 5.27, "formation_energy_eV_per_atom": -0.437, "cohesive_energy_eV_per_atom": 3.19, "band_gap_eV": 1.69, "least_direct_gap_eV": 1.69, "magnetic_order": "none"}, "measured": ["Measured at an unlisted temperature: a = 6.296 Å and c = 11.830 Å (Hahn et al., Zeitschrift für anorganische und allgemeine Chemie, 1953; COD 1509169). The relaxed volume is 4.8% larger. In the measured cell, the relaxed fractional coordinates put every atom within 0.08 Å of its measured place."], "notes_on_the_results": {"notes": ["Relaxed AgAlTe₂: space group I-42d, 8 atoms in the primitive cell, 30.70 Å³ per atom, 5.27 g/cm³", "Neighbours: Ag has 4 Te at 2.80 Å [AgTe₄ tetrahedron, angles 107 to 115°]. Al has 4 Te at 2.63 Å [AlTe₄ tetrahedron]. Te has 2 Al at 2.63 Å and 2 Ag at 2.80 Å.", "Formation energy: −0.437 eV per atom, from fcc Ag (space group Fm-3m), fcc Al (space group Fm-3m) and trigonal Te (space group P3_121).", "Magnetism: no moments survive from a start with parallel spins.", "Band gap (r²SCAN): 1.69 eV, direct, at Γ. Spin–orbit coupling, which is left out, may narrow this gap. In our tests on 257 tellurides, pooled over methods from PBE and r²SCAN to hybrids and G₀W₀, it took 0.2 eV off the gap in the median, and up to 0.6."]}, "run_times": {"this_calculation": ["VASP, r²SCAN single point, 2 runs (8 atoms): 2.0 min (75 k-points) and 2.2 min (3×3×3 k-mesh, spin-polarised, light settings) on 4 vCPUs (Intel Xeon).", "The learned potential PET-OMat, finite-difference Hessian to precondition DFT's relaxation (8 atoms): 12 s on 4 vCPUs (AMD EPYC).", "VASP, r²SCAN relaxation (8 atoms, 3×3×3 k-mesh, 3 steps): 3.8 min on 4 vCPUs (Intel Xeon).", "VASP, r²SCAN single point with band energies (8 atoms, 36 k-points, bands at 42 k-points): 4.2 min on 4 vCPUs (AMD EPYC).", "Together these used 49 vCPU-minutes."]}}